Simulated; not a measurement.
{"formula": "AgPt2Te3", "space_group": "P-3m1", "property": "band gap", "method": {"name": "HSE06, without phonons or spin–orbit coupling, but for the values that name the coupling", "program": "dft", "known_error": "In our tests HSE06 closed several narrow gaps, of up to 0.3 eV, and an optical one of 0.75 eV. A zero can also be false where the real crystal has a lower symmetry."}, "notes": ["The calculation keeps the crystal's symmetry, so it could miss a gap that needs orbitals or charges to order, or atoms to pair.", "The remaining notes are on the crystal's structure and ground state.", "r²SCAN puts Cu's and Ag's filled d levels too high, so such a compound's gap is typically 0.6 to 1.1 eV too narrow, and can close."], "values": {"band_gap_eV": 0.0, "band_gap_with_spin_orbit_eV": 0.0}, "structure": {"cell": {"a": 7.964, "c": 5.371}, "sites": [["Ag", "2d", "1/3", "2/3", 0.3173], ["Pt", "1a", 0, 0, 0], ["Pt", "3e", 0.5, 0, 0], ["Te", "6i", 0.174, 0.826, 0.7532]], "relaxed_in": "r²SCAN", "starting_structure": "a calculated one from the Alexandria database"}, "ground_state": {"method": "r²SCAN", "program": "dft", "energy_above_hull_meV_per_atom": 23, "band_gap_eV": 0.0, "band_gap_with_spin_orbit_eV": 0.0, "magnetic_order": "none"}, "notes_on_the_results": {"notes": ["The valence and conduction bands overlap, by at least 0.13 eV.", "When HSE06 is made self-consistent with spin–orbit coupling, any gap is still under 0.05 eV.", "The remaining notes are on the crystal's structure and ground state.", "Spin–orbit coupling takes the ground state's density of states at the Fermi level from 0.15 to 0.18 per eV per atom."]}, "run_times": {"this_property": ["HSE06 single point with band energies (12 atoms, 60 k-points, bands at 9 k-points): 78 s on 16 vCPUs (AMD EPYC).", "HSE06 single point (12 atoms, 60 k-points): 24 s on 16 vCPUs (AMD EPYC).", "HSE06+SOC single point with band energies (12 atoms, 60 k-points, bands at 2 k-points): 7.7 min on 16 vCPUs (AMD EPYC).", "Together these used 2.5 vCPU-hours."]}}